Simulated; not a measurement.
{"material": "amorphous Si₄₇Hf₃₂Y₂₁ oxide", "nominal_atomic_percent": {"Hf": 11.05, "O": 65.46, "Si": 16.23, "Y": 7.25}, "how_its_cells_were_made": "The learned potential PET-MAD-S 1.6 cooled 6 melts of about 100 atoms (starting temperature 4300 to 4500 K) at 94 to 99 K/ps, with its pressure corrected to DFT's, to 45% of their starting temperature, and then to 300 K in a few ps. VASP, in r²SCAN+rVV10 without spin, then relaxed each glass's atoms and volume at 0 K. Springs kept the hot anions from pairing. So fast a quench leaves more disorder than a real glass has, and the composition may really crystallise or unmix.", "cell": "Number 3 of 6. One cell's values scatter about the glass's.", "atoms_in_the_cell": {"Hf": 11, "O": 66, "Si": 16, "Y": 8}, "structure": {"method": "A learned potential's quench, last relaxed in r²SCAN+rVV10 by our DFT code.", "cubic_cell_side_angstrom": 10.938, "positions_angstrom": {"Hf": [[4.22, 8.44, 9.33], [4.09, 3.08, 5.54], [3.0, 4.94, 2.69], [1.3, 2.24, 2.99], [1.01, 8.69, 7.2], [0.92, 7.93, 10.21], [6.41, 2.72, 0.34], [2.45, 5.65, 7.76], [8.65, 2.7, 8.8], [10.25, 4.71, 3.78], [5.1, 1.32, 8.67]], "O": [[5.17, 6.78, 10.41], [10.28, 8.07, 6.07], [9.14, 4.51, 2.04], [6.58, 0.25, 7.76], [9.58, 4.59, 9.04], [3.94, 7.07, 7.92], [4.74, 2.63, 7.29], [4.09, 7.95, 5.07], [5.26, 10.34, 9.94], [3.85, 10.62, 7.4], [7.55, 5.37, 6.83], [10.03, 6.59, 3.93], [0.03, 3.6, 0.16], [2.74, 6.96, 10.31], [8.1, 9.88, 9.9], [8.53, 7.32, 9.28], [1.92, 7.08, 6.23], [0.18, 2.94, 4.77], [1.29, 4.5, 9.17], [1.81, 9.7, 5.59], [6.05, 3.83, 5.22], [9.62, 0.99, 8.76], [2.62, 10.26, 3.29], [8.46, 3.91, 4.54], [2.66, 1.45, 5.96], [8.58, 2.81, 0.06], [6.6, 4.69, 0.68], [2.24, 6.43, 3.74], [7.4, 0.75, 3.7], [6.91, 6.62, 4.61], [2.09, 3.97, 6.53], [2.99, 3.18, 3.7], [10.48, 8.99, 8.86], [5.16, 10.94, 2.34], [0.92, 4.24, 2.64], [6.99, 0.77, 0.45], [4.77, 5.4, 3.1], [2.07, 1.72, 1.25], [5.93, 8.69, 3.24], [6.04, 2.59, 2.39], [3.36, 4.81, 0.7], [3.79, 4.77, 9.17], [7.56, 6.9, 2.2], [6.74, 2.56, 9.21], [0.73, 6.83, 8.24], [4.93, 1.36, 4.53], [0.04, 2.49, 7.37], [9.85, 0.32, 6.15], [6.12, 9.31, 5.86], [2.83, 1.5, 8.79], [10.84, 6.25, 10.78], [4.12, 8.9, 1.06], [0.19, 8.95, 3.69], [6.65, 9.1, 0.81], [8.17, 2.82, 6.84], [10.6, 4.9, 6.13], [8.52, 8.68, 4.04], [0.47, 0.55, 3.85], [4.61, 2.19, 10.55], [10.16, 2.2, 2.32], [1.07, 9.27, 0.62], [3.86, 5.49, 5.82], [5.97, 8.51, 8.23], [2.26, 8.97, 8.89], [1.03, 0.05, 7.65], [8.28, 9.14, 7.41]], "Si": [[3.04, 6.76, 5.09], [5.42, 9.36, 1.88], [1.24, 10.09, 4.12], [10.55, 0.88, 7.45], [7.26, 7.77, 3.54], [0.55, 3.55, 6.25], [5.94, 1.2, 3.25], [6.76, 10.34, 10.66], [7.5, 3.99, 5.94], [8.85, 8.88, 8.9], [10.89, 4.84, 10.01], [2.56, 0.71, 7.4], [9.68, 3.25, 1.16], [9.99, 8.1, 4.46], [3.87, 5.78, 10.43], [6.72, 9.67, 7.29]], "Y": [[6.77, 4.8, 3.03], [7.28, 6.65, 0.12], [4.17, 10.18, 5.16], [2.56, 3.0, 10.36], [9.49, 6.29, 7.41], [2.66, 10.51, 1.13], [5.67, 6.98, 6.39], [9.26, 1.37, 4.41]]}}, "density": {"method": "The volume that VASP's r²SCAN+rVV10 gave after the learned potential's quench.", "known_error": "It was 4% from the measured density (root mean square) in 45 oxide glasses and dense films.", "g_per_cm3": 5.3}, "thermal_conductivity": {"method": "Calculated by the harmonic theory of Allen and Feldman, in r²SCAN+rVV10 without spin, by our plane-wave PAW DFT code. That relaxed the cell's atoms again at its volume, to 0.003 eV/Å, and found its force constants by perturbation theory, at 500 eV and Γ. They were interpolated to 4×4×4 wavevectors, with the long-ranged forces of the Born charges. A mode's diffusivity sums its couplings to the others by the heat flux, and we gave that sum's delta function a Gaussian's standard deviation of 1.3 meV, which is four spacings of the lower half of the modes. The modes have Bose–Einstein statistics, and the structure is frozen at every temperature. Anharmonicity, the long free paths of sound waves, any electrons' heat and a film's interfaces are left out.", "known_error": "It usually reads low, and it failed its check on films. For about 55 bulk oxide glasses at room temperature, it gave a median 0.8 of the measured value, and 0.65 to 1.1 for eight in ten. About a quarter of those were measured as diffusivities, which we multiplied by our own heat capacities. For 19 oxide and nitride films the median was 0.8 too, but that range was 0.5 to 1.6, and it predicted the changes between one laboratory's films no better than assuming none. In–Zn and In–Ga–Zn oxides read 0.45 to 0.75, and no oxide of Hf or Zr could be checked. Other temperatures are nearly unchecked, and the cold values can be much lower still, as Si₃N₄'s was at 100 K.", "cautions": ["Some of these results are doubtful; see the notes after them."], "at_300_k_w_per_m_k": 0.651, "along_x_y_and_z_at_300_k_w_per_m_k": [0.677, 0.65, 0.627], "by_temperature_w_per_m_k": {"100 K": 0.346, "150 K": 0.463, "200 K": 0.546, "250 K": 0.606, "300 K": 0.651, "400 K": 0.713, "500 K": 0.75, "600 K": 0.774}, "notes_on_the_results": {"cautions": ["In this cell, some interpolated modes away from Γ are imaginary, and are left out."]}}, "dielectric_response": {"method": "Perturbation theory in r²SCAN+rVV10 by our DFT code, on a shifted 2×2×2 mesh, with the ions' part from the harmonic modes at Γ. One soft mode can dominate that part in a cell.", "known_error": "These weren't themselves checked against measurements. In 356 oxide cells both constants were a median 2% above those of a method in VASP, whose static constant erred by about 25% against measured oxides. That one was 1.6 to 1.8 times too high for five of nine films with much La or Zr, and only 0.4 to 0.6 of the four highest measured constants, those of Nb₂O₅, SrTa₂O₆, LaLuO₃ and a bismuth borate.", "electronic_dielectric_constant": 3.25, "static_dielectric_constant": 10.7, "mean_born_charges_e": {"Hf": 4.62, "O": -2.04, "Si": 3.36, "Y": 3.77}}, "run_times": ["r²SCAN+rVV10 relaxation, perturbation theory with a field and Allen–Feldman sums in our DFT code (101 atoms): 537 s on 16 vCPUs (AMD EPYC)."]}